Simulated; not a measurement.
{"title": "Infrared bands before and after a step. SiH₃CH₃(g) → SiH₃* + CH₃*, at the two atoms of one dimer (bare Ge and bare Ge) on otherwise H-covered Si(001)-2×1", "sort": "dissociative adsorption", "process": "epitaxy on Si from the vapour, or its doping, pretreatment or contamination", "equation": "SiH₃CH₃(g) → SiH₃* + CH₃*", "surface": "H-covered Si(001)-2×1: rows of dimers, eight to a cell. Each dangling bond bears H, except at the reacting site. The site is the two atoms of one dimer (Ge and Ge), which are bare. What it costs to uncover a site isn't counted. In the equation, * marks a group on the surface.", "molecules": ["methylsilane"], "series": [{"series": "dissociative adsorption, as the reaction changes (crystal: Si; face: (001)-2×1; cover of the other sites: H; at the two atoms of one dimer (bare Ge and bare Ge))", "what_changes": "the reaction", "here": "SiH₃CH₃(g) → SiH₃* + CH₃*"}, {"series": "dissociative adsorption, as the site's atoms change (reaction: SiH₃CH₃(g) → SiH₃* + CH₃*; crystal: Si; face: (001)-2×1; cover of the other sites: H; site: the two atoms of one dimer)", "what_changes": "the site's atoms", "here": "at the two atoms of one dimer (bare Ge and bare Ge)"}, {"series": "dissociative adsorption, as the site changes (reaction: SiH₃CH₃(g) → SiH₃* + CH₃*; crystal: Si; face: (001)-2×1; cover of the other sites: H; site's atoms: Ge and Ge)", "what_changes": "the site", "here": "at the two atoms of one dimer (bare Ge and bare Ge)"}], "method": {"structures": "The slab has 7 atomic layers, and was built at the bulk's r²SCAN+rVV10 lattice constants. Its lowest two layers are held, as is the underside's ending of H. The top's reconstruction and cover were chosen, and weren't tested against others. A learned potential (or in a few steps a rule) proposed the step's product, and r²SCAN+rVV10 in our DFT code relaxed it and the surface before the step. Lower forms may exist. The periodic cell is 15.37 by 15.37 Å at 90°, with about 10 Å of vacuum along z. For this record each method relaxed all but the 64 held atoms again, in that same cell, by our quasi-Newton optimiser on VASP's forces, to 0.015 eV/Å unless a doubt says otherwise.", "dft": "Plane-wave PAW DFT in VASP 6.6.1, with a cutoff of 520 eV, the single k-point (0.25, 0.25), Gaussian smearing of 0.02 eV, a dipole correction, and no spin unless a note says so. A value is r²SCAN+rVV10's unless it names another method.", "vibrations": "Each method's force constants are from central differences of its forces, at ±0.03 Å, or ±0.015 Å for an H on C, N, O, F or another H. Only the atoms whose positions are listed move: the added and the reacting groups, some other groups whose bond to H the step stretches, shortens or turns, and some of the atoms that hold them. The others are held in place, and atoms that a translation of the slab relates share their constants.", "bands": "A band gathers nearby modes with one assignment, and gives their summed intensity and their mean wavenumber, weighted by the intensities of r²SCAN+rVV10's modes. Another method's modes, and those with every moving H replaced by D, are matched by overlap, and left out where that is poor. Modes under 300 cm⁻¹ aren't given, nor the slab's own, nor most that are dark because like groups move out of phase. A band's coupling is the kinetic energy that the held neighbours would have as free masses, as a share of its own. It's stated from 4%, where the band is less sure, and the band is left out from 8%, or from 30% for a ligand's own motion. Some that are given still lie among the slab's own phonons, and would mix with them.", "assignments": "Our code makes the assignments, by each bond's share of the potential energy and the bends' kinetic energies. Shares are rough for bends, and for bonds in a ring or a bridge, so a name with a share under half is unsure too. “On” lists a group's bonded neighbours, and a dash says nothing of a bond's order. Symmetric and antisymmetric compare a bridge's bonds to like atoms, and otherwise the like bonds of the atom that is named first. A force constant is the Cartesian one between the bond's two atoms, along the bond, and not a valence one.", "intensities": "An intensity is the usual double-harmonic one, per mole of cells, for only the named directions of the field. The normal one is from the slope of the whole cell's dipole, so it includes the slab's screening, and is that for a field in the vacuum. That slope is found from the forces in fields of ±0.1 V/Å. The in-plane one sums both directions, from PBEsol's Born charges by perturbation theory, with no dipole correction. These are rough on so few k-points, and what their sum misses zero by is taken off the slab's own heavy atoms. ", "anharmonicity": "“With anharmonicity” is an estimate for stretches of H, which takes each bond as a Morse oscillator whose exponent is from DFT's forces at ±0.06 Å, with one exponent for all of a carbon's H. It's rough for hydrogen-bonded groups."}, "known_errors": ["Against 31 measured bands of groups on semiconductors, r²SCAN+rVV10's wavenumbers (with anharmonicity for stretches of H, and otherwise harmonic) are a median 0.6% off, or 12 cm⁻¹, with 12 too high. 30 are within 6%, and the worst is 7% off. Of 23 differences of 20 cm⁻¹ or more between like bands, 23 have the right sign, and their median error is 30%. That passed our marks, which were a median of 2.5%, nine in ten within 6%, four signs in five, and differences to 50%.", "Intensities weren't checked on surfaces. In 21 measured bands of 8 small gases, r²SCAN+rVV10's are a median 18% off, and lie between 0.7 and 1.6 times the measured ones, which are themselves unsure by 10 to 20%.", "On 10 structures, letting one more shell of atoms move moved the bands above 1200 cm⁻¹ by a median of under 0.1% (at most 0.9%), and moved or split the lower ones by a median 0.7% (at most 7.4%). The former's intensities of over 10 km/mol changed by a median of under 1% (at most 87%).", "On 10 structures, a cutoff of 800 eV with finer grids (or on a metal a finer k-mesh and semicore shells) moved the bands above 1200 cm⁻¹ by a median 0.4% (at most 0.9%), and moved or split the lower ones by a median 0.2% (at most 2.1%). The former's intensities of over 10 km/mol changed by a median 3% (at most 25%).", "Wavenumbers are unscaled, and are for this one structure at rest, with its periodic images moving in phase. Overtones, Fermi resonances, line widths, temperature, other conformers and sites, and coupling to groups that are held are all left out."], "after_the_step": {"moving_atoms": "Ge₂SiCH₆", "modes_given": "18 of 30", "bands": [{"assignment": "antisymmetric C–H stretch of CH₃ on Ge", "at": "C160", "modes": 2, "harmonic_per_cm": {"r²SCAN+rVV10": 3126, "rev-vdW-DF2": 3034, "PBEsol": 3061}, "range_per_cm": [3125, 3131], "with_anharmonicity_per_cm": 2998, "harmonic_with_D_per_cm": 2316, "normal_intensity_km_per_mol": {"r²SCAN+rVV10": 0.1, "rev-vdW-DF2": 0.2, "PBEsol": 0.0}, "in_plane_intensity_km_per_mol": {"PBEsol": 1.4}, "bond_Å": {"r²SCAN+rVV10": 1.091, "rev-vdW-DF2": 1.1, "PBEsol": 1.101}, "force_constant_eV_per_Å2": 30.9}, {"assignment": "symmetric C–H stretch of CH₃ on Ge", "at": "C160", "modes": 1, "harmonic_per_cm": {"r²SCAN+rVV10": 3028, "rev-vdW-DF2": 2942, "PBEsol": 2961}, "with_anharmonicity_per_cm": 2899, "harmonic_with_D_per_cm": 2169, "normal_intensity_km_per_mol": {"r²SCAN+rVV10": 3.2, "rev-vdW-DF2": 2.9, "PBEsol": 1.9}, "in_plane_intensity_km_per_mol": {"PBEsol": 0.0}, "bond_Å": {"r²SCAN+rVV10": 1.091, "rev-vdW-DF2": 1.1, "PBEsol": 1.101}, "force_constant_eV_per_Å2": 30.9}, {"assignment": "antisymmetric Si–H stretch of SiH₃ on Ge", "at": "Si159", "modes": 2, "harmonic_per_cm": {"r²SCAN+rVV10": 2214, "rev-vdW-DF2": 2145, "PBEsol": 2148}, "range_per_cm": [2212, 2217], "with_anharmonicity_per_cm": 2137, "harmonic_with_D_per_cm": 1600, "normal_intensity_km_per_mol": {"r²SCAN+rVV10": 1.0, "rev-vdW-DF2": 2.3, "PBEsol": 3.5}, "bond_Å": {"r²SCAN+rVV10": 1.485, "rev-vdW-DF2": 1.496, "PBEsol": 1.499}, "force_constant_eV_per_Å2": 16.7}, {"assignment": "symmetric Si–H stretch of SiH₃ on Ge", "at": "Si159", "modes": 1, "harmonic_per_cm": {"r²SCAN+rVV10": 2199, "rev-vdW-DF2": 2127, "PBEsol": 2129}, "with_anharmonicity_per_cm": 2121, "harmonic_with_D_per_cm": 1564, "bond_Å": {"r²SCAN+rVV10": 1.485, "rev-vdW-DF2": 1.496, "PBEsol": 1.499}, "force_constant_eV_per_Å2": 16.6}, {"assignment": "antisymmetric deformation of CH₃ on Ge", "at": "C160", "modes": 2, "harmonic_per_cm": {"r²SCAN+rVV10": 1439, "rev-vdW-DF2": 1401, "PBEsol": 1378}, "harmonic_with_D_per_cm": 1041, "normal_intensity_km_per_mol": {"r²SCAN+rVV10": 0.8, "rev-vdW-DF2": 0.8, "PBEsol": 0.9}, "in_plane_intensity_km_per_mol": {"PBEsol": 0.9}}, {"assignment": "umbrella of CH₃ on Ge", "at": "C160", "modes": 1, "harmonic_per_cm": {"r²SCAN+rVV10": 1229, "rev-vdW-DF2": 1199, "PBEsol": 1178}, "harmonic_with_D_per_cm": 950, "normal_intensity_km_per_mol": {"r²SCAN+rVV10": 2.3, "rev-vdW-DF2": 1.7, "PBEsol": 3.2}, "in_plane_intensity_km_per_mol": {"PBEsol": 3.2}}, {"assignment": "antisymmetric deformation of SiH₃ on Ge", "at": "Si159", "modes": 2, "harmonic_per_cm": {"r²SCAN+rVV10": 939, "rev-vdW-DF2": 906, "PBEsol": 889}, "harmonic_with_D_per_cm": 673, "normal_intensity_km_per_mol": {"r²SCAN+rVV10": 1.3, "rev-vdW-DF2": 2.0, "PBEsol": 1.2}}, {"assignment": "umbrella of SiH₃ on Ge", "at": "Si159", "modes": 1, "harmonic_per_cm": {"r²SCAN+rVV10": 856, "rev-vdW-DF2": 825, "PBEsol": 801}, "harmonic_with_D_per_cm": 634}, {"assignment": "rock of CH₃ on Ge", "at": "C160", "modes": 2, "harmonic_per_cm": {"r²SCAN+rVV10": 792, "rev-vdW-DF2": 769, "PBEsol": 758}, "range_per_cm": [787, 794], "harmonic_with_D_per_cm": 602, "normal_intensity_km_per_mol": {"r²SCAN+rVV10": 0.2, "rev-vdW-DF2": 0.2, "PBEsol": 0.2}, "in_plane_intensity_km_per_mol": {"PBEsol": 360}}, {"assignment": "Ge–C stretch of CH₃ on Ge", "at": "C160", "modes": 1, "harmonic_per_cm": {"r²SCAN+rVV10": 568, "rev-vdW-DF2": 546, "PBEsol": 562}, "harmonic_with_D_per_cm": 522, "normal_intensity_km_per_mol": {"r²SCAN+rVV10": 2.2, "rev-vdW-DF2": 2.1, "PBEsol": 2.1}, "in_plane_intensity_km_per_mol": {"PBEsol": 5.4}, "bond_Å": {"r²SCAN+rVV10": 1.969, "rev-vdW-DF2": 1.983, "PBEsol": 1.966}, "force_constant_eV_per_Å2": 11.5}, {"assignment": "rock of SiH₃ on Ge", "at": "Si159", "modes": 2, "harmonic_per_cm": {"r²SCAN+rVV10": 508, "rev-vdW-DF2": 485, "PBEsol": 476}, "harmonic_with_D_per_cm": 380, "normal_intensity_km_per_mol": {"r²SCAN+rVV10": 0.6, "rev-vdW-DF2": 0.7, "PBEsol": 0.6}}, {"assignment": "Ge–Si stretch of SiH₃ on Ge", "at": "Si159", "modes": 1, "harmonic_per_cm": {"r²SCAN+rVV10": 352, "rev-vdW-DF2": 337, "PBEsol": 342}, "harmonic_with_D_per_cm": 340, "normal_intensity_km_per_mol": {"r²SCAN+rVV10": 0.0, "rev-vdW-DF2": 0.0, "PBEsol": 0.0}, "in_plane_intensity_km_per_mol": {"PBEsol": 0.4}, "bond_Å": {"r²SCAN+rVV10": 2.37, "rev-vdW-DF2": 2.386, "PBEsol": 2.374}, "force_constant_eV_per_Å2": 8.6}], "agreement": "rev-vdW-DF2's wavenumbers lie a mean 3.3% below r²SCAN+rVV10's, and it agrees on the order of 6 of 6 pairs of bands 20 to 200 cm⁻¹ apart. PBEsol's wavenumbers lie a mean 3.8% below r²SCAN+rVV10's, and it agrees on the order of 6 of 6 pairs of bands 20 to 200 cm⁻¹ apart.", "positions_Å": "Ge11 8.37 7.69 13.80; Ge12 10.87 7.69 13.80; Si159 7.56 7.74 16.03; C160 11.59 7.68 15.63; H161 12.68 7.67 15.59; H162 11.26 8.58 16.16; H163 11.24 6.80 16.16; H164 7.95 6.49 16.73; H165 8.16 8.90 16.74; H166 6.08 7.87 16.05"}, "difference_spectrum": {"about": "r²SCAN+rVV10's harmonic spectrum of the moving groups alone, after the step less before, for a field along the normal, with Gaussian lines 20 cm⁻¹ wide at half height. These are its largest peaks above 1010 cm⁻¹ that come from the bands given, each as the km/mol of one line of the same height. A band that only shifts makes a loss beside a gain, though one of the two can be too low or too weak to be listed. Gases aren't included. Nor are any groups that were held, whose intensities can change by as much or more, as an adsorbate screens or turns them.", "peaks": [{"per_cm": 3028, "gain": 3.2, "mostly": "symmetric C–H stretch of CH₃ on Ge"}, {"per_cm": 2199, "mostly": "symmetric Si–H stretch of SiH₃ on Ge"}, {"per_cm": 1229, "gain": 2.3, "mostly": "umbrella of CH₃ on Ge"}]}, "notes": ["No bands were calculated before the step, where the reacting site has only bare atoms."], "run_times": ["r²SCAN+rVV10 relaxation in VASP, after a rough warm-up in PBEsol (166 atoms): 1,085 s on 32 vCPUs (AMD EPYC).", "r²SCAN+rVV10 force constants and dipole derivatives by finite differences in VASP, after a rough warm-up in PBEsol, 3 runs (166 atoms): 12,399 to 13,590 s each on 32 vCPUs (AMD EPYC).", "r²SCAN+rVV10 forces in two fields along the normal in VASP, after a rough warm-up in PBEsol (166 atoms): 1,198 s on 32 vCPUs (AMD EPYC).", "rev-vdW-DF2 relaxation in VASP, after a rough warm-up in PBEsol (166 atoms): 1,730 s on 16 vCPUs (Intel Xeon).", "rev-vdW-DF2 force constants and dipole derivatives by finite differences in VASP, after a rough warm-up in PBEsol, 2 runs (166 atoms): 9,683 to 21,253 s each on 16 vCPUs (AMD EPYC, Intel Xeon).", "rev-vdW-DF2 forces in two fields along the normal in VASP, after a rough warm-up in PBEsol (166 atoms): 1,781 s on 16 vCPUs (AMD EPYC).", "PBEsol relaxation in VASP, after a rough warm-up in PBEsol (166 atoms): 804 s on 16 vCPUs (AMD EPYC).", "PBEsol force constants and dipole derivatives by finite differences in VASP, after a rough warm-up in PBEsol, 2 runs (166 atoms): 5,314 to 6,280 s each on 16 vCPUs (AMD EPYC, Intel Xeon).", "PBEsol Born charges by perturbation theory in VASP, after a rough warm-up in PBEsol (166 atoms): 3,409 s on 16 vCPUs (AMD EPYC).", "PBEsol forces in two fields along the normal in VASP, after a rough warm-up in PBEsol (166 atoms): 956 s on 16 vCPUs (AMD EPYC)."]}